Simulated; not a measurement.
{"formula": "MgNbFe4", "space_group": "F-43m", "property": "relaxed structure and formation energy", "method": {"name": "r²SCAN", "program": "dft", "known_error": "On magnetic metals in our tests, it missed measured formation enthalpies by 0.08 eV per atom and volumes by 2% on average. Its competing phases and elements may have used any of our builds. Put on one zero, their energies agreed within 0.13 meV per atom in nine of ten, but about one magnetic run in fifty ended in another state."}, "notes": ["A learned potential took the relaxation's first steps, and DFT finished it. No distortion of lower symmetry was looked for, except any that an order of spins or orbitals brings, so the crystal may be unstable against one.", "The hull is built from a list of measured and predicted phases of these elements, in the same method. Most of those were relaxed by a learned potential and then loosely by DFT, which in a few left the potential's cell as it was.", "In our tests the cohesive energies of 22 transition metals missed by 0.4 eV per atom on average, and a compound carries its elements' errors in proportion.", "The states at the Fermi level are averaged over about 0.1 eV.", "The formation energy is relative to hcp Mg, bcc Nb and ferromagnetic bcc Fe.", "Our list of phases has no other structure of this formula, so none was compared.", "r²SCAN puts the magnetic metals Cr, Fe and Co too low in energy beside many of their compounds, so one that has been made can seem unstable, most of all where that element is among its competing phases. In our tests, the formation energies of CoSb, Co₂P, Zr₂Co, HfCo₂, FeGe, FeSi and Cr₃Si lay about 0.1 to 0.2 eV per atom above measured ones, but those of Pt's alloys with Cr or Fe (CrPt₃, FePt, FePt₃ and Fe₃Pt) lay about as far below.", "r²SCAN can give a metal moments that are too large, or that the real one lacks, and can choose the wrong order."], "values": {"formation_energy_eV_per_atom": 0.024, "energy_above_hull_meV_per_atom": 41, "cohesive_energy_eV_per_atom": 4.44, "band_gap_eV": 0.0, "states_at_fermi_level_per_eV_per_atom": 0.33, "unenhanced_sommerfeld_coefficient_mJ_per_K2_per_mol_of_atoms": 0.77, "density_g_per_cm3": 6.98, "volume_Å3_per_atom": 13.5, "magnetic_order": "ferrimagnetic", "kind_of_order_is_decided_in_this_method": true, "net_moment_μB_per_formula_unit": 7.13, "dimensions_of_bonding": 3, "is_polar": false, "nearest_neighbours_Å": {"Fe–Fe": 2.41, "Mg–Fe": 2.85, "Nb–Fe": 2.85}, "neighbours": {"Mg": "12 Fe at 2.85 Å and 4 Nb at 2.97 Å", "Nb": "12 Fe at 2.85 Å and 4 Mg at 2.97 Å", "Fe": "6 Fe (3 at 2.41 and 3 at 2.44 Å), 3 Mg at 2.85 Å and 3 Nb at 2.85 Å [icosahedron]"}, "lowest_mixture_of_other_formulas": [{"formula": "NbFe5", "space_group": "F-43m", "share_of_atoms": 0.739, "formation_energy_eV_per_atom": -0.019, "structure_is_from": "Alexandria"}, {"formula": "Mg", "share_of_atoms": 0.167}, {"formula": "Nb6Fe7", "space_group": "R-3m", "share_of_atoms": 0.094, "formation_energy_eV_per_atom": -0.033, "structure_is_from": "the Materials Project"}], "energy_above_that_mixture_meV_per_atom": 41}, "structure": {"cell": {"a": 6.869}, "sites": [["Mg", "4a", 0, 0, 0], ["Nb", "4c", 0.25, 0.25, 0.25], ["Fe", "16e", 0.6258, 0.6258, 0.6258]], "relaxed_in": "r²SCAN", "before_relaxation": {"source": "a calculated one from the Open Quantum Materials Database", "space_group": "F-43m", "cell": {"a": 6.788}, "sites": [["Mg", "4a", 0, 0, 0], ["Nb", "4c", 0.25, 0.25, 0.25], ["Fe", "16e", 0.6254, 0.6254, 0.6254]]}}, "notes_on_the_results": {"notes": ["The relaxed crystal is itself among the listed phases, one from OQMD."]}, "run_times": {"relaxation_and_ground_state": ["The learned potential PET-OMat, first guess at the structure, which DFT may not use (6 atoms): 9 s on 4 vCPUs (AMD EPYC).", "r²SCAN single point, 2 runs (6 atoms, spin-polarised): 10 s (5×5×5 k-mesh) and 21 s (8×8×8 k-mesh, light settings) on 4 vCPUs (AMD EPYC).", "r²SCAN relaxation (6 atoms, 8×8×8 k-mesh, spin-polarised, 5 steps): 13 s on 4 vCPUs (AMD EPYC).", "r²SCAN relaxation, 2 runs (12 atoms, 256 k-points, spin-polarised): 20 s (7 steps) and 22 s (6 steps) on 16 vCPUs (AMD EPYC).", "r²SCAN single point, 14 runs: from 6 s (6 atoms, 8×8×8 k-mesh, light settings) to 43 s (6 atoms, 8×8×8 k-mesh, spin-polarised, light settings) on 4 vCPUs (AMD EPYC), summing to 4.1 min.", "r²SCAN single point, 3 runs (12 atoms, spin-polarised): from 10 s (256 k-points, light settings) to 11 s (490 k-points) on 16 vCPUs (AMD EPYC), summing to 31 s.", "r²SCAN single point with band energies (6 atoms, 10×10×10 k-mesh, bands at 108 k-points, spin-polarised): 21 s on 4 vCPUs (AMD EPYC).", "Together these used 41 vCPU-minutes."]}}